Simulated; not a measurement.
{"material": "Al0.67Sc0.33N with La on 8.33% of the cation sites, as a (0001) film at 0% biaxial strain", "series": ["Wurtzites with 4 La on cation sites, in a cell of 48 formula units, as a film at 0% strain: the host changes", "Al0.67Sc0.33N with 4 X on cation sites, in a cell of 48 formula units, as a film at 0% strain: the element X changes", "Al0.67Sc0.33N with n La on cation sites, in a cell of 48 formula units, as a film at 0% strain: the number n changes", "Al0.67Sc0.33N with 4 La on cation sites, in a cell of 48 formula units, as a film: the strain changes"], "method": "Plane-wave PAW DFT in our DFT code, with static nuclei, in a neutral periodic cell of 48 formula units, Al28Sc16La4N48. Structures were searched with the learned potential PET-MAD, which also proposed the steps, and relaxed on r²SCAN+rVV10's forces at the k-point (¼, ¼, ¼). Values in r²SCAN, PBEsol and LDA are each relaxed again in that functional, on its own lattice, and HSE06's are single points on the r²SCAN+rVV10 structures. Energies, gaps and charges are taken on four k-points that include Γ, after a search for lower electronic states, which also tries spin in the main method, and in the others if the gap is narrow. A gap is between the last filled and the first empty level there, a defect's included. The smooth cutoff is centred at 570 eV, or 510 eV in HSE06. The film is a bulk cell with no surfaces, whose plane is held at this strain from the same composition's stress-free wurtzite phase (positive is tensile). Its height is free. The cations are in one fixed quasi-random arrangement. Coordinations are Hoppe's effective ones, with their weighted bond lengths. The layered structure is the wurtzite's own cell, relaxed with each column's mean buckling held at zero, so it needn't be a minimum. Two cells' levels are lined up by the mean electrostatic potential at their N atoms. There is no vibrational, surface or interface energy.", "known_errors": ["The checks against measurements give mean differences, for r²SCAN+rVV10 unless another method is named. Our marks were set beforehand. A value's is in brackets, and changes between compositions or stresses have to be within 50% of their size, with 80% going the right way.", "The lattice constant a, against AlScN and GaScN films: 0.8% off on 13 values (mark 1%); the changes are 31% off; 9 of 9 go the right way. This met our marks.", "The ratio c/a, against AlScN, AlBN, GaScN and ZnMgO films: 0.9% off on 20 values (mark 1.5%); the changes are 33% off; 12 of 12 go the right way. This met our marks.", "The HSE06 gap, against AlScN, AlBN, AlYN and ZnMgO films: 12% off on 13 values (mark 10%); the changes are 39% off; 7 of 8 go the right way. This missed our marks.", "The dopant's share past which rock salt is lower than wurtzite, against where it first appears in films: 33% off on 4 values (mark 25%). This missed our marks. It's 49% against 35 to 40% in AlScN, 37% against 58% in ZnMgO, and 19% against 30% in AlCrN.", "Other dopants weren't checked, nor the effects of vacancies or strain.", "VASP's r²SCAN+rVV10 differs by 1% on 7 energies (of 339 meV per formula unit on average).", "In undoped crystals, on 33 energies (of 350 meV per formula unit on average), the differences from the RPA are 3% for r²SCAN+rVV10, 5% for r²SCAN, 9% for PBEsol, 6% for LDA and 4% for HSE06.", "A doped cell's stress-free phases are searched twice, the second time harder. So a lower form may remain.", "Another quasi-random arrangement of the dopants changed 36 energies between phases by 5% on average, and 27 meV per formula unit at most."], "energy_over_the_wurtzite_phase_meV_per_formula_unit": {"layered hexagonal (held flat)": {"r²SCAN+rVV10": 306.1, "r²SCAN": 311.1, "PBEsol": 262.2, "LDA": 264.9, "HSE06": 302.4, "methods_agree_on_the_sign": "yes"}}, "lowest_of_these": {"r²SCAN+rVV10": "wurtzite", "r²SCAN": "wurtzite", "PBEsol": "wurtzite", "LDA": "wurtzite", "HSE06": "wurtzite"}, "changes": {"from": "Al0.67Sc0.33N with La on 8.33% of the cation sites, stress-free", "the layered hexagonal (held flat) phase's energy over the wurtzite phase's, in meV per formula unit": {"r²SCAN+rVV10": 155.9, "r²SCAN": 153.2, "PBEsol": 150.6, "LDA": 156.7, "HSE06": 155.9, "methods_agree_on_the_sign": "yes"}, "the wurtzite phase's gap, in eV": {"r²SCAN+rVV10": 0.0, "r²SCAN": 0.0, "PBEsol": 0.0, "LDA": 0.0, "HSE06": 0.0, "methods_agree_on_the_sign": "too close to tell"}, "the wurtzite phase's last filled and first empty levels, in eV": {"HSE06": [0.0, 0.0]}}, "phases": {"wurtzite": {"search": "PET-MAD relaxed 17 starts, of which 17 kept this phase, and r²SCAN+rVV10 refined 1.", "r²SCAN+rVV10": {"a_A": 3.329, "c_A": 5.099, "c_over_a": 1.531, "mean_u": 0.3964, "least_and_most_buckling_of_a_column_A": [0.2, 0.69], "volume_per_cation_site_A3": 24.47, "by_element": {"Al": {"coordination": 4.0, "bond_A": 1.918, "bader_charge_e": 2.48}, "Sc": {"coordination": 4.0, "bond_A": 2.095, "bader_charge_e": 1.88}, "La": {"coordination": 4.0, "bond_A": 2.339, "bader_charge_e": 1.79}, "N": {"coordination": 3.6, "bond_A": 1.971, "bader_charge_e": -2.22}}, "mean_stress_in_the_plane_GPa": 0.0}, "r²SCAN": {"a_A": 3.334, "c_A": 5.114}, "PBEsol": {"a_A": 3.333, "c_A": 5.075}, "LDA": {"a_A": 3.308, "c_A": 5.024}, "gap_eV": {"r²SCAN+rVV10": 2.98, "r²SCAN": 3.0, "PBEsol": 2.53, "LDA": 2.55, "HSE06": 3.81}}, "layered hexagonal (held flat)": {"r²SCAN+rVV10": {"a_A": 3.329, "c_A": 4.693, "c_over_a": 1.41, "mean_u": 0.5, "least_and_most_buckling_of_a_column_A": [0.0, 0.0], "volume_per_cation_site_A3": 22.53, "by_element": {"Al": {"coordination": 3.4, "bond_A": 1.862, "bader_charge_e": 2.5}, "Sc": {"coordination": 4.0, "bond_A": 2.049, "bader_charge_e": 1.85}, "La": {"coordination": 4.3, "bond_A": 2.278, "bader_charge_e": 1.73}, "N": {"coordination": 3.3, "bond_A": 1.921, "bader_charge_e": -2.22}}, "mean_stress_in_the_plane_GPa": -22.2}, "r²SCAN": {"a_A": 3.334, "c_A": 4.724}, "PBEsol": {"a_A": 3.333, "c_A": 4.64}, "LDA": {"a_A": 3.308, "c_A": 4.573}, "gap_eV": {"r²SCAN+rVV10": 1.51, "r²SCAN": 1.57, "PBEsol": 1.07, "LDA": 1.0, "HSE06": 2.18}, "last_filled_and_first_empty_levels'_shifts_from_the_wurtzite_phase_eV": {"HSE06": [0.81, -0.82]}}}, "r²SCAN+rVV10_structure_of_the_wurtzite_phase": {"cell_A": [[9.988, 0.0, 0.0], [0.0, 11.533, 0.0], [0.0, 0.0, 10.197]], "fractional_positions": {"Al": "0.9977 0.0088 0.0000; 0.1616 0.2368 0.0161; 0.9968 0.1524 0.2539; 0.9942 0.9987 0.4990; 0.1553 0.2420 0.4967; 0.9969 0.1453 0.7482; 0.1639 0.9300 0.2509; 0.9976 0.4980 0.5139; 0.9959 0.6731 0.7513; 0.1613 0.9220 0.7511; 0.3374 0.1689 0.2631; 0.5091 0.4069 0.2736; 0.5106 0.2425 0.5009; 0.3333 0.4924 0.0264; 0.4988 0.7645 0.9992; 0.5090 0.9248 0.2553; 0.5092 0.7581 0.5019; 0.4986 0.9155 0.7432; 0.8365 0.2361 0.0123; 0.6652 0.1614 0.2561; 0.6714 0.9967 0.5022; 0.8342 0.2313 0.4991; 0.6713 0.1513 0.7443; 0.8256 0.9289 0.2520; 0.6736 0.5065 0.5017; 0.8330 0.7556 0.5199; 0.6661 0.6861 0.7403; 0.8358 0.9244 0.7454", "Sc": "0.1666 0.3997 0.2421; 0.9994 0.4959 0.0131; 0.1688 0.7588 0.9731; 0.1693 0.7559 0.5208; 0.3235 0.0012 0.0103; 0.4921 0.2505 0.9915; 0.3342 0.9959 0.4761; 0.3318 0.1515 0.7321; 0.5000 0.4173 0.7148; 0.3426 0.6820 0.2285; 0.3343 0.5052 0.4704; 0.3526 0.6701 0.7561; 0.6637 0.0033 0.9907; 0.8305 0.4020 0.2576; 0.8293 0.7695 0.9790; 0.6632 0.6800 0.2611", "La": "0.1834 0.4047 0.7626; 0.0012 0.6900 0.2564; 0.8282 0.3957 0.7468; 0.6458 0.5119 0.9987", "N": "0.9954 0.9973 0.1904; 0.1648 0.2193 0.2012; 0.9961 0.1580 0.4381; 0.1504 0.4066 0.4583; 0.0004 0.9898 0.6854; 0.1482 0.2187 0.6782; 0.0001 0.1688 0.9421; 0.1761 0.4032 0.0078; 0.9965 0.4938 0.2122; 0.1869 0.7854 0.1732; 0.9910 0.6648 0.4867; 0.1460 0.9191 0.4344; 0.0039 0.5174 0.7025; 0.1640 0.7567 0.7295; 0.9941 0.6662 0.9442; 0.1509 0.9364 0.9337; 0.3393 0.0065 0.2268; 0.5026 0.2495 0.2074; 0.3352 0.1808 0.4511; 0.5184 0.4068 0.4626; 0.3302 0.9782 0.6842; 0.5176 0.2341 0.6868; 0.3164 0.1682 0.9403; 0.4576 0.4133 0.9206; 0.3531 0.4910 0.2184; 0.5072 0.7755 0.1825; 0.3464 0.6880 0.4392; 0.5212 0.9132 0.4396; 0.3422 0.5169 0.6666; 0.5122 0.7640 0.6838; 0.3504 0.6537 0.9722; 0.4856 0.9151 0.9301; 0.6635 0.0069 0.1987; 0.8328 0.2236 0.1987; 0.6679 0.1586 0.4429; 0.8337 0.4075 0.4756; 0.6641 0.9926 0.6937; 0.8358 0.2028 0.6791; 0.6763 0.1749 0.9315; 0.8369 0.3956 0.9860; 0.6583 0.4991 0.2325; 0.8114 0.7792 0.1818; 0.6748 0.6736 0.4638; 0.8335 0.9162 0.4453; 0.6584 0.5277 0.6937; 0.8348 0.7616 0.7071; 0.6505 0.7000 0.9243; 0.8443 0.9413 0.9287"}}, "run_times": ["one phase's search with PET-MAD, and its r²SCAN+rVV10 relaxations in our DFT code, 2 runs (96 atoms): 187 to 285 s each on 8 vCPUs (AMD EPYC).", "one phase's r²SCAN+rVV10 relaxations in our DFT code as a clamped film, with starts and steps from PET-MAD (96 atoms): 366 s on 8 vCPUs (Intel Xeon).", "one route's r²SCAN+rVV10 relaxations and elastic bands in our DFT code, with starts and steps from PET-MAD (96 atoms): 1,449 s on 8 vCPUs (Intel Xeon).", "r²SCAN+rVV10 single points in our DFT code, with a search for lower electronic states and Bader charges (96 atoms): 815 s on 8 vCPUs (Intel Xeon).", "the phases, bands and saddle relaxed again in r²SCAN, in our DFT code, with steps from PET-MAD (96 atoms): 417 s on 8 vCPUs (AMD EPYC).", "r²SCAN single points in our DFT code, with a search for lower electronic states (96 atoms): 596 s on 8 vCPUs (Intel Xeon).", "the phases, bands and saddle relaxed again in PBEsol, in our DFT code, with steps from PET-MAD (96 atoms): 553 s on 8 vCPUs (AMD EPYC).", "PBEsol single points in our DFT code, with a search for lower electronic states (96 atoms): 152 s on 8 vCPUs (Intel Xeon).", "the phases, bands and saddle relaxed again in LDA, in our DFT code, with steps from PET-MAD (96 atoms): 521 s on 8 vCPUs (AMD EPYC).", "LDA single points in our DFT code, with a search for lower electronic states (96 atoms): 107 s on 8 vCPUs (Intel Xeon).", "HSE06 single points in our DFT code, with a search for lower electronic states (96 atoms): 3,865 s on 16 vCPUs (Intel Xeon)."]}